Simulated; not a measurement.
{"formula": "MnPtF6", "space_group": "R-3", "property": "infrared spectrum", "method": {"name": "r²SCAN+U (U = 1.7 eV on Mn), from the harmonic vibrations at Γ and the Born charges, with those charges from Berry phases, and with the electronic permittivity in HSE06", "program": "dft", "known_error": "In our tests of r²SCAN on 200 measured infrared and Raman lines of 41 crystals, half of the frequencies were within 1.6% and nine in ten within 7%, soft ones worst, but no intensity was compared with a measurement; none of those tests was on a magnet."}, "notes": ["In our tests HSE06's electronic permittivity was 5% below the measured one in MnO, and 7 to 25% below PBEsol+U's in four oxides.", "By symmetry, the optical modes are 3Ag + 3Eg, seen in Raman spectra alone; and 4Au + 4Eu, seen in infrared spectra alone.", "The magnetic order has less symmetry than the atoms, and the modes are averaged over its domains, so any splitting that it causes is left out.", "The lines are at their harmonic, transverse frequencies. Stability away from Γ wasn't calculated. Intensities are areas, averaged over directions and for a mole of the formula as it's written. A relative one has the largest as 100, and is null where symmetry forbids the line. Brackets give the direction of the field that is absorbed. Only the main shares of the kinetic energy are given. A line with no motion named may still stretch bonds.", "The values leave out spin–orbit coupling.", "The remaining notes are on the crystal's structure and ground state.", "In our tests on five chlorides and bromides, the gap in r²SCAN with a U was up to 1.5 eV too narrow. We have tested no fluoride, whose gap may be several eV too narrow.", "r²SCAN+U can choose the wrong magnetic order, or give one to a crystal that really has none."], "structure": {"cell": {"a": 5.083, "c": 14.201}, "sites": [["Mn", "3a", 0, 0, 0], ["Pt", "3b", 0, 0, 0.5], ["F", "18f", 0.0152, 0.3641, 0.2472]], "relaxed_in": "r²SCAN+U (U = 1.7 eV on Mn)", "starting_structure": "a measured one from the Crystallography Open Database"}, "values": {"infrared_active_lines": 8, "strongest_line_cm-1": 554, "its_intensity_km_per_mol": 970, "total_intensity_km_per_mol": 2005, "highest_polar_longitudinal_frequency_cm-1": 637, "lines": [{"frequency_cm-1": 124, "symmetry": "Eg", "relative_intensity": null, "raman_active": true, "kinetic_energy": "F 100%"}, {"frequency_cm-1": 182, "symmetry": "Eu (⊥ c)", "relative_intensity": 16, "raman_active": false, "kinetic_energy": "Mn 62%, F 28%"}, {"frequency_cm-1": 188, "symmetry": "Au (∥ c)", "relative_intensity": 12, "raman_active": false, "kinetic_energy": "Mn 58%, F 37%"}, {"frequency_cm-1": 196, "symmetry": "Ag", "relative_intensity": null, "raman_active": true, "kinetic_energy": "F 100%"}, {"frequency_cm-1": 219, "symmetry": "Eu (⊥ c)", "relative_intensity": 0, "raman_active": false, "kinetic_energy": "F 85%"}, {"frequency_cm-1": 222, "symmetry": "Ag", "relative_intensity": null, "raman_active": true, "kinetic_energy": "F 100%"}, {"frequency_cm-1": 235, "symmetry": "Eg", "relative_intensity": null, "raman_active": true, "kinetic_energy": "F 100%"}, {"frequency_cm-1": 251, "symmetry": "Au (∥ c)", "relative_intensity": 1, "raman_active": false, "kinetic_energy": "F 81%, Pt 19%"}, {"frequency_cm-1": 318, "symmetry": "Au (∥ c)", "relative_intensity": 5, "raman_active": false, "kinetic_energy": "F 67%, Mn 27%"}, {"frequency_cm-1": 321, "symmetry": "Eu (⊥ c)", "relative_intensity": 14, "raman_active": false, "kinetic_energy": "F 71%, Mn 17%"}, {"frequency_cm-1": 554, "symmetry": "Eu (⊥ c)", "relative_intensity": 100, "raman_active": false, "kinetic_energy": "F 84%, Pt 15%", "motion": "stretches Pt–F"}, {"frequency_cm-1": 557, "symmetry": "Au (∥ c)", "relative_intensity": 58, "raman_active": false, "kinetic_energy": "F 83%, Pt 17%", "motion": "stretches Pt–F"}, {"frequency_cm-1": 561, "symmetry": "Eg", "relative_intensity": null, "raman_active": true, "kinetic_energy": "F 100%", "motion": "stretches Pt–F"}, {"frequency_cm-1": 567, "symmetry": "Ag", "relative_intensity": null, "raman_active": true, "kinetic_energy": "F 100%", "motion": "stretches Pt–F"}]}, "ground_state": {"method": "r²SCAN+U", "program": "dft", "energy_above_hull_meV_per_atom": 0, "magnetic_order": "antiferromagnetic"}, "notes_on_the_results": {"notes": ["The Born charges, as means over directions and each element's atoms, are 2.72 for Mn, 3.18 for Pt and −0.98 for F."]}, "run_times": {"this_property": ["r²SCAN+U finite-difference Γ-point phonons with their ground state (16 atoms, 80 k-points, spin-polarised): 21 min on 16 vCPUs (AMD EPYC).", "r²SCAN+U single point with Berry-phase polarisation, 25 runs (16 atoms, 144 k-points, spin-polarised): 50 to 96 s each on 16 vCPUs (AMD EPYC), summing to 34 min.", "HSE06 single point (16 atoms, 24 k-points, spin-polarised): 30 s on 16 vCPUs (AMD EPYC).", "HSE06 DFPT permittivity and Born charges with their ground state (16 atoms, 24 k-points, spin-polarised): 8.9 min on 32 vCPUs (AMD EPYC).", "Together these used 19 vCPU-hours."]}}